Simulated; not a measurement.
{"formula": "Cs2Zr(IO3)6", "space_group": "R-3", "property": "band gap under pressure", "method": {"name": "r²SCAN, from cells of slightly less and more volume with the shape and atoms relaxed, at 0 K", "program": "dft", "known_error": "In our tests of r²SCAN on nine mostly stiff crystals without moments, the gap's dE/d ln V was on average 1.0 eV from the measured one and its dE/dP 7 meV per GPa, though a soft crystal's error per GPa can be many times that."}, "notes": ["The slopes leave out spin–orbit coupling, which can change them.", "The remaining notes are on the crystal's structure and ground state.", "The gap in r²SCAN is typically 20 to 30% too narrow, by our tests."], "values": {"gap_slope_with_pressure_meV_per_GPa": -80.8, "gap_slope_with_log_volume_eV": 1.96, "least_direct_gap_slope_with_log_volume_eV": 1.16, "hydrostatic_bulk_modulus_GPa": 24.2}, "structure": {"cell": {"a": 11.858, "c": 11.83}, "sites": [["Cs", "6c", 0, 0, 0.3377], ["Zr", "3a", 0, 0, 0], ["I", "18f", 0.0187, 0.398, 0.7788], ["O", "18f", 0.0371, 0.1537, 0.1076], ["O", "18f", 0.0362, 0.5793, 0.3574], ["O", "18f", 0.0601, 0.5416, 0.1297]], "relaxed_in": "r²SCAN", "starting_structure": "a measured one from the Crystallography Open Database"}, "ground_state": {"method": "r²SCAN", "program": "dft", "energy_above_hull_meV_per_atom": 0, "band_gap_eV": 3.87, "band_gap_with_spin_orbit_eV": 3.82, "magnetic_order": "none"}, "notes_on_the_results": {"notes": ["With 2% less and more volume (steps of 0.02 in ln V), and the shape and atoms relaxed, the pressure changes by +0.51 and −0.46 GPa, which is a bulk modulus of 24.2 GPa. Each 1% of volume changes a by 0.29% and c by 0.43%.", "The r²SCAN gap changes by −40 meV when squeezed and by +39 meV when stretched, so dE/d ln V is 1.96 eV and dE/dP is −80.8 meV per GPa.", "The least direct gap changes by −24 meV when squeezed and by +22 meV when stretched, so its dE/d ln V is 1.16 eV and its dE/dP is −47.9 meV per GPa."]}, "run_times": {"this_property": ["r²SCAN relaxation in a fixed cell, 5 runs (27 atoms, 100 k-points): from 15 s (1 step) to 33 s (7 steps) on 16 vCPUs (AMD EPYC), summing to 2.2 min.", "r²SCAN single point with band energies, 3 runs (27 atoms, 3×3×3 k-mesh, bands at 30 k-points): 10 to 12 s each on 16 vCPUs (AMD EPYC), summing to 33 s.", "Together these used 43 vCPU-minutes."]}}